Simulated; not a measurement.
{"material": "amorphous SiO₂/largely crystalline HfO₂ with an oxide layer of 75% Mg and 25% Y", "family": "dipole layers between amorphous silica and largely crystalline hafnia", "design": {"dopant": "Mg", "codopant": "Y", "share": 25}, "added_cations_1e14_per_cm2": {"Mg": 5.44, "Y": 1.81}, "method": "Learned potentials made this structure. NEP89 quenched the two films, and PET-MAD relaxed them, and then, with every mass set to 25 u, melted the middle of the stack at 5000 K, held it at 3200 K for 4.5 ps, cooled it to 1400 K in 9 ps and then to 100 K, and relaxed it. r²SCAN at 500 eV (PAW, Γ point, dipole correction) then relaxed it for up to 12 steps, towards 0.12 eV/Å. Atoms tagged 0 stayed where the potentials put them, and those tagged 2 moved as one body. The undoped stacks' and crystalline oxides' values were calculated beforehand in the DFT code, with the same PAW files. A threshold shift is the vacuum step of a blank, which is the same stack with a layer of HfO₂, less this stack's.", "check_against_measurements": "This method missed its check: for six elements, differences between mean shifts were 0.32 V off, where 0.25 was allowed and predicting no change gives 0.44. That supports a large change's direction, and not its size. The other quantities are unchecked. Measured with Y alone, in other stacks: −0.14 V for 0.1 nm of its oxide, and −0.22 V for 0.7 nm (Zheng et al., IEEE Transactions on Electron Devices, 2022).", "limits": "There is no silicon channel, gate metal or fixed charge, and the layer was put at the interface by hand. The potentials have no explicit long-range electrostatics. PET-MAD's energies favour large dipoles more than r²SCAN's do, so it probably exaggerates differences between layers. The slab's free faces can set its gap. The melt's height is fixed by an assumed volume for each oxide, which the added thickness mostly repeats.", "note": "This is one small glass. Its step scatters from glass to glass by 0.6 to 1.2 V, depending on the layer, so only the mean of many is a prediction. A state's shares are as the DFT code divides it among the atoms, and another division would give other shares.", "zero_of_the_shifts": "The blank only adds HfO₂ to HfO₂, which should shift nothing, yet its vacuum step lies 0.26 ± 0.05 V from that of the stack with no layer, for an unknown cause. So the zero of these shifts is unsure by about that much, and those from the blank were mostly more negative than the measured ones.", "threshold_shift_of_all_cells_V": {"mean": -0.3, "standard_error": 0.068, "cells": 128, "mean_from_the_stack_with_no_layer": -0.035}, "r2SCAN": {"vacuum_step_hafnia_less_silica_eV": -1.46, "slab_gap_eV": 3.937, "highest_filled_state_shares": {"O": 0.95, "Si": 0.03, "Hf": 0.01, "Mg": 0.01, "Y": 0.0}, "lowest_empty_state_shares": {"O": 0.39, "Si": 0.0, "Hf": 0.61, "Mg": 0.0, "Y": 0.0}, "threshold_shift_V": 0.094, "largest_force_left_eV_per_angstrom": 0.081, "dopants": {"Mg": {"effective_coordination_number": 4.23, "oxygen_bond_angstrom": 2.023, "share_of_its_oxygens_on_Si": 0.48, "share_of_its_oxygens_on_Hf": 0.65}, "Y": {"effective_coordination_number": 5.16, "oxygen_bond_angstrom": 2.254, "share_of_its_oxygens_on_Si": 0.55, "share_of_its_oxygens_on_Hf": 0.45}}, "Si_O_Si_bridges": 41, "oxygens_on_one_Si": 14, "O_O_bonds": 0}, "structure_from_the_learned_potentials": {"cell_angstrom": [10.5, 10.5, 28.0], "elements": "O O O O O Si Si O Si Si Si Si O O O O O O Si O O O Si O Si Si O Si Si O O O O O O Si O O O O Si O O O O Si Si Si O O O Si Si Si O O O O O O O Si O O O Si O O Si Si O O Hf O O O Hf Hf O O O O Hf O O Hf O O Hf O Hf O O O Hf O O O O O Hf Hf O O O O O O O Hf O O O O O O O Hf Hf Hf Hf O O O O O Hf O O Hf Hf O O Hf Hf O O Hf Hf O Hf Hf O O O O O O O Mg O O Mg O Mg O Y Mg Y Mg Mg", "tags": "00011101110100101100001110110011101000110001010010101100001001111000111112211211212111211122221112222112222221121112112221112222221211211211122111111111111111111", "positions_angstrom": [[0.65, 7.372, 8.469], [7.923, 1.244, 8.697], [8.606, 9.774, 5.684], [8.376, 1.207, 12.057], [4.741, 8.902, 12.528], [7.595, 7.073, 9.845], [7.054, 9.508, 6.127], [6.682, 8.243, 10.434], [7.998, 2.843, 9.026], [6.629, 6.787, 13.846], [3.577, 5.791, 7.059], [4.287, 7.39, 12.17], [9.646, 9.429, 7.992], [1.666, 3.479, 5.132], [9.107, 7.652, 9.994], [0.365, 2.667, 7.23], [6.851, 3.508, 11.949], [3.722, 7.13, 10.643], [6.63, 6.561, 6.862], [2.725, 1.775, 6.754], [2.504, 6.864, 6.46], [7.392, 6.573, 8.307], [9.862, 0.418, 12.415], [0.407, 0.888, 11.225], [3.016, 3.524, 11.843], [6.426, 0.661, 8.435], [5.518, 0.568, 9.848], [6.359, 4.45, 10.658], [10.016, 9.482, 6.424], [9.395, 3.806, 5.36], [8.951, 3.095, 10.327], [7.439, 5.663, 10.658], [5.739, 6.917, 15.175], [0.58, 0.2, 6.241], [4.902, 0.983, 12.429], [1.262, 1.297, 7.244], [8.175, 3.65, 7.673], [7.003, 2.709, 5.433], [6.536, 3.338, 9.486], [4.917, 4.984, 10.261], [0.353, 3.848, 6.084], [1.536, 0.612, 8.672], [5.041, 6.431, 7.151], [3.678, 2.519, 10.672], [3.737, 4.37, 6.314], [2.026, 7.555, 14.229], [5.783, 1.675, 5.743], [3.136, 2.977, 5.749], [4.28, 3.909, 12.815], [4.432, 2.27, 5.016], [2.965, 0.06, 10.839], [7.929, 3.869, 6.086], [3.452, 5.632, 10.035], [1.437, 0.114, 10.224], [6.676, 9.743, 7.7], [6.801, 7.912, 5.957], [5.627, 1.62, 7.377], [6.175, 0.134, 5.301], [5.594, 6.471, 12.603], [0.434, 5.36, 6.701], [0.163, 8.031, 6.007], [10.23, 8.447, 9.182], [0.764, 9.154, 10.191], [2.453, 4.788, 10.985], [3.05, 6.927, 13.11], [0.928, 6.899, 6.913], [2.892, 5.455, 8.491], [7.207, 5.324, 5.976], [4.298, 1.052, 10.886], [8.361, 2.859, 11.847], [9.201, 3.422, 13.087], [0.547, 7.024, 14.087], [10.212, 7.874, 17.451], [1.402, 0.099, 20.972], [10.146, 8.204, 22.982], [6.583, 6.547, 19.247], [8.307, 5.356, 18.73], [3.149, 1.515, 21.455], [9.95, 9.355, 18.792], [10.315, 1.369, 19.265], [6.65, 0.145, 22.926], [9.975, 8.94, 15.815], [10.147, 6.764, 21.458], [7.715, 4.255, 16.909], [1.262, 1.036, 16.91], [8.396, 0.167, 18.849], [4.898, 7.878, 21.168], [1.691, 8.895, 17.745], [1.351, 0.041, 18.817], [9.301, 9.43, 12.439], [4.898, 9.352, 22.557], [8.409, 5.35, 20.972], [3.148, 0.146, 22.928], [8.395, 7.876, 21.17], [10.379, 2.564, 17.398], [3.106, 1.0, 19.023], [4.469, 8.728, 17.964], [6.644, 8.204, 22.984], [4.898, 2.63, 21.164], [6.65, 5.394, 22.927], [4.898, 4.101, 22.555], [1.17, 5.118, 18.877], [7.055, 9.5, 18.157], [10.151, 5.395, 22.932], [3.148, 5.396, 22.93], [3.149, 8.206, 22.982], [8.409, 0.098, 20.972], [1.401, 5.348, 20.972], [10.15, 0.144, 22.93], [8.192, 3.935, 14.96], [5.162, 1.211, 17.124], [8.399, 2.627, 21.17], [8.468, 1.626, 17.4], [4.695, 6.08, 17.279], [2.112, 9.198, 14.229], [1.398, 7.877, 21.171], [6.649, 2.696, 14.914], [3.07, 7.431, 17.546], [3.147, 6.766, 21.457], [6.646, 6.765, 21.458], [1.399, 9.351, 22.557], [1.151, 6.371, 17.373], [6.682, 1.335, 19.352], [9.908, 4.052, 18.676], [4.903, 0.102, 20.971], [10.15, 2.954, 22.979], [8.399, 9.35, 22.557], [6.647, 2.956, 22.981], [1.401, 2.627, 21.168], [1.401, 4.1, 22.557], [4.8, 2.528, 14.124], [3.151, 2.955, 22.981], [8.469, 6.843, 17.306], [5.027, 5.088, 18.963], [6.648, 1.517, 21.456], [10.092, 6.5, 19.37], [1.951, 2.834, 12.771], [8.402, 4.1, 22.556], [3.373, 2.151, 16.95], [3.955, 3.645, 15.584], [6.566, 2.571, 17.705], [10.15, 1.514, 21.455], [4.9, 5.351, 20.97], [3.073, 6.196, 19.284], [7.705, 5.602, 14.084], [3.568, 1.163, 14.95], [7.481, 8.144, 13.62], [10.085, 3.32, 15.571], [4.568, 3.38, 18.13], [0.835, 10.284, 15.284], [2.878, 7.053, 15.571], [1.776, 3.468, 17.811], [0.419, 2.81, 13.818], [10.483, 0.876, 13.837], [5.089, 10.449, 18.763], [6.776, 4.009, 19.185], [6.357, 7.704, 17.234], [4.235, 5.617, 15.367], [6.928, 9.571, 12.023], [3.597, 10.216, 13.504], [9.484, 8.154, 13.982]]}, "structure_after_r2SCAN": {"cell_angstrom": [10.5, 10.5, 28.0], "elements": "O O O O O Si Si O Si Si Si Si O O O O O O Si O O O Si O Si Si O Si Si O O O O O O Si O O O O Si O O O O Si Si Si O O O Si Si Si O O O O O O O Si O O O Si O O Si Si O O Hf O O O Hf Hf O O O O Hf O O Hf O O Hf O Hf O O O Hf O O O O O Hf Hf O O O O O O O Hf O O O O O O O Hf Hf Hf Hf O O O O O Hf O O Hf Hf O O Hf Hf O O Hf Hf O Hf Hf O O O O O O O Mg O O Mg O Mg O Y Mg Y Mg Mg", "tags": "00011101110100101100001110110011101000110001010010101100001001111000111112211211212111211122221112222112222221121112112221112222221211211211122111111111111111111", "positions_angstrom": [[0.65, 7.372, 8.469], [7.923, 1.244, 8.697], [8.606, 9.774, 5.684], [8.247, 1.254, 11.966], [4.606, 8.944, 12.419], [7.578, 7.097, 9.835], [7.054, 9.508, 6.127], [6.658, 8.284, 10.376], [7.963, 2.852, 9.01], [6.458, 6.781, 13.702], [3.577, 5.791, 7.059], [4.19, 7.435, 12.033], [9.646, 9.429, 7.992], [1.666, 3.479, 5.132], [9.097, 7.645, 9.988], [0.365, 2.667, 7.23], [6.775, 3.537, 11.902], [3.664, 7.191, 10.499], [6.63, 6.561, 6.862], [2.725, 1.775, 6.754], [2.504, 6.864, 6.46], [7.392, 6.573, 8.307], [9.714, 0.444, 12.307], [0.269, 0.907, 11.126], [2.945, 3.561, 11.788], [6.426, 0.661, 8.435], [5.476, 0.588, 9.838], [6.313, 4.486, 10.615], [10.016, 9.482, 6.424], [9.395, 3.806, 5.36], [8.922, 3.149, 10.283], [7.402, 5.689, 10.643], [5.474, 6.846, 14.964], [0.58, 0.2, 6.241], [4.815, 1.024, 12.394], [1.262, 1.297, 7.244], [8.175, 3.65, 7.673], [7.003, 2.709, 5.433], [6.497, 3.355, 9.452], [4.867, 4.997, 10.228], [0.353, 3.848, 6.084], [1.536, 0.612, 8.672], [5.041, 6.431, 7.151], [3.634, 2.57, 10.614], [3.737, 4.37, 6.314], [1.806, 7.503, 13.954], [5.783, 1.675, 5.743], [3.136, 2.977, 5.749], [4.172, 3.94, 12.813], [4.432, 2.27, 5.016], [2.88, 0.13, 10.882], [7.929, 3.869, 6.086], [3.414, 5.661, 10.009], [1.368, 0.132, 10.212], [6.676, 9.743, 7.7], [6.801, 7.912, 5.957], [5.627, 1.62, 7.377], [6.175, 0.134, 5.301], [5.489, 6.5, 12.411], [0.434, 5.36, 6.701], [0.163, 8.031, 6.007], [10.222, 8.439, 9.184], [0.758, 9.147, 10.198], [2.4, 4.843, 10.961], [2.951, 6.914, 12.932], [0.928, 6.899, 6.913], [2.892, 5.455, 8.491], [7.207, 5.324, 5.976], [4.24, 1.103, 10.85], [8.283, 2.9, 11.766], [9.12, 3.469, 12.991], [0.36, 6.928, 13.696], [9.899, 7.794, 17.208], [1.036, -0.007, 20.723], [9.78, 8.098, 22.734], [6.237, 6.475, 19.012], [7.978, 5.304, 18.488], [2.783, 1.409, 21.207], [9.593, 9.305, 18.505], [9.945, 1.283, 19.05], [6.284, 0.04, 22.678], [9.789, 8.826, 15.546], [9.781, 6.658, 21.21], [7.486, 4.224, 16.702], [0.918, 0.956, 16.728], [8.028, 0.102, 18.602], [4.532, 7.772, 20.92], [1.369, 8.789, 17.578], [0.985, -0.055, 18.593], [9.132, 9.465, 12.315], [4.532, 9.246, 22.308], [8.043, 5.244, 20.724], [2.782, 0.04, 22.68], [8.029, 7.77, 20.922], [10.032, 2.491, 17.232], [2.754, 0.912, 18.795], [4.13, 8.659, 17.7], [6.278, 8.098, 22.736], [4.532, 2.524, 20.916], [6.284, 5.289, 22.679], [4.532, 3.995, 22.307], [0.833, 5.054, 18.634], [6.699, 9.457, 17.873], [9.785, 5.289, 22.684], [2.782, 5.291, 22.681], [2.783, 8.1, 22.734], [8.043, -0.008, 20.724], [1.035, 5.243, 20.724], [9.784, 0.038, 22.681], [7.959, 3.897, 14.782], [4.835, 1.161, 16.852], [8.033, 2.521, 20.921], [8.13, 1.555, 17.158], [4.365, 5.988, 17.03], [1.863, 9.143, 13.961], [1.032, 7.771, 20.923], [6.37, 2.674, 14.882], [2.749, 7.341, 17.301], [2.781, 6.66, 21.209], [6.28, 6.66, 21.21], [1.033, 9.245, 22.309], [0.817, 6.278, 17.11], [6.324, 1.269, 19.094], [9.574, 3.985, 18.489], [4.537, -0.003, 20.723], [9.784, 2.848, 22.731], [8.033, 9.244, 22.309], [6.281, 2.85, 22.733], [1.035, 2.521, 20.92], [1.035, 3.994, 22.308], [4.511, 2.458, 14.092], [2.785, 2.849, 22.733], [8.14, 6.807, 17.082], [4.683, 5.006, 18.718], [6.282, 1.411, 21.208], [9.761, 6.441, 19.124], [1.873, 2.825, 12.678], [8.036, 3.995, 22.308], [3.006, 2.065, 16.807], [3.593, 3.588, 15.459], [6.244, 2.519, 17.424], [9.784, 1.408, 21.207], [4.534, 5.245, 20.722], [2.726, 6.119, 19.042], [7.547, 5.611, 13.958], [3.189, 1.096, 14.79], [7.29, 8.155, 13.526], [9.83, 3.302, 15.435], [4.221, 3.275, 17.964], [0.633, 10.217, 15.088], [2.571, 6.994, 15.336], [1.432, 3.381, 17.635], [0.321, 2.834, 13.741], [10.335, 0.907, 13.719], [4.761, 10.385, 18.493], [6.442, 3.951, 18.9], [6.026, 7.636, 17.008], [3.936, 5.553, 15.078], [6.781, 9.63, 11.964], [3.326, 10.218, 13.286], [9.308, 8.063, 13.736]]}, "run_times": ["melt and quench of 2 cells with the learned potential PET-MAD, 64 runs (161 atoms): 2,203 to 5,291 s each on 4 vCPUs (AMD EPYC, Intel Xeon).", "r²SCAN relaxation, 128 runs (161 atoms): 107 to 1,640 s each on 16 vCPUs (AMD EPYC, Intel Xeon).", "HSE06 single point, 4 runs (161 atoms): 355 to 599 s each on 16 vCPUs (AMD EPYC)."]}